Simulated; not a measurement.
{"formula": "Sc4Au3Ga", "space_group": "R-3m", "property": "optical response and colour of a metal", "method": {"name": "r²SCAN", "program": "dft", "known_error": "In our tests on 21 metals, its reflectance near 633 nm missed the measured one by 4 percentage points in the median, but by 19 to 28 in copper, TiN and AuAl₂, and in an earlier test by 38 in VN."}, "notes": ["The spectrum is that of independent particles, without local fields or spin–orbit coupling. The free electrons' damping isn't calculated, but taken as 0.1 eV. The transitions between bands are smeared by 0.1 eV, and their lifetimes, which would smooth peaks and dips, are left out.", "A reflectance is a flat surface's at normal incidence, and the colour is that of its mirror reflection in daylight. They and ε are means over polarisations. The film is free-standing and has that mean ε, and the sunlight is AM1.5G. The sphere is far smaller than the wavelength, and a value for a range is a mean over photon energy.", "r²SCAN puts the filled d bands of Au too high, so any transitions from them begin too low, in a true metal by some tenths of an eV.", "The lowest plasmon is taken as the first energy at which ε₁ rises through zero with an ε₂ under 2, or under 5 if that zero is sharp. The strongest peak of energy loss can lie far higher. Over 8 eV ε₁ often grazes zero, so the plasmon can be many eV wide, and another zero could have counted. Its energy hasn't been tested against measurement."], "values": {"unscreened_plasma_energy_of_free_electrons_eV": 4.38, "least_unscreened_plasma_energy_over_polarisations_eV": 3.81, "polarisation_of_plasmon_and_onset": "across c", "lowest_plasmon_eV": 12.39, "interband_onset_eV": null, "reflectance_percent": {"450 nm": 43, "550 nm": 41, "633 nm": 41, "650 nm": 41}, "permittivity_at_633_nm": {"ε1": 2.2, "ε2": 11}, "interband_ε2": {"0.5 eV": 72, "0.75 eV": 26, "1 eV": 14, "1.25 eV": 11, "1.5 eV": 10, "2 eV": 11, "3 eV": 9.6, "5 eV": 8.0}, "colour_CIELAB": {"L*": 70, "a*": 0, "b*": -2, "C*": 2}, "sunlight_absorbed_by_an_opaque_piece_percent": 46, "daylight_through_a_10_nm_film_percent": 36, "width_of_hyperbolic_range_eV": 0.0, "absorption_of_a_small_sphere_in_water_um2_per_um3": {"400 to 700 nm": 19, "700 to 1350 nm": 10}, "mean_interband_ε2_from_800_to_2500_nm": 22}, "structure": {"cell": {"a": 4.773, "c": 23.452}, "sites": [["Sc", "6c", 0, 0, 0.1235], ["Sc", "6c", 0, 0, 0.3742], ["Au", "3a", 0, 0, 0], ["Au", "6c", 0, 0, 0.244], ["Ga", "3b", 0, 0, 0.5]], "relaxed_in": "r²SCAN", "starting_structure": "a calculated one from the Alexandria database"}, "ground_state": {"method": "r²SCAN", "program": "dft", "energy_above_hull_meV_per_atom": 10, "magnetic_order": "none"}, "notes_on_the_results": {"notes": ["The free electrons' plasma energy is 4.38 eV (4.6 across c and 3.8 along c). The plasmon is given for light polarised across c, where the crystal conducts best. That polarisation's ε₁ first rises through zero at 1.68 eV, but with an ε₂ of 10 that is too damped to count as a plasmon. The lowest zero that is sharp, or has little loss, is the plasmon at 12.39 eV.", "Up to 8 eV, the mean ε₂ of the transitions between bands has local peaks of 12 at 2.6 eV and 11 at 5.5 eV. For light polarised across c, the ε₂ of the transitions between bands is already over 1 at 0.3 eV, the lowest energy that is looked at, so no onset is given. A clear window, in which it stays under 1 just above the plasmon, is looked for only where the plasmon lies under 5 eV.", "The absorption of a small sphere of it in water has no strong, clear peak between 0.5 and 5 eV, but rises to 44 μm² per μm³ by 5 eV. The sphere's plasmon needs ε₁ near −3.5 and a small ε₂.", "From 4.48 eV to 4.67 eV, ε₁ is negative for one polarisation and positive for another, and that is the widest of several such stretches. But to count as hyperbolic it has to be larger in size than ε₂ in both, and no such range is 0.05 eV wide. Within that stretch it comes nearest at 4.60 eV, where ε is 0.94 + 9.0i across c and −0.45 + 8.1i along c."]}, "run_times": {"this_property": ["r²SCAN single point with independent-particle optics (8 atoms, 500 k-points, 123 bands, k·p interpolation between the k-points): 80 s on 4 vCPUs (Intel Xeon)."]}}